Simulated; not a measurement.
{"formula": "LaMnInSe3", "space_group": "Pnma", "property": "electric field gradients and quadrupole couplings", "method": {"name": "r²SCAN+rVV10", "program": "dft", "known_error": "In our tests on 74 crystals, none a known magnet or with a U, 83 quadrupole couplings lay typically 10% from the measured ones, but small ones can be far off, and in four salts with nearly degenerate d orbitals Fe's Mössbauer splittings were mostly 1.6 to 3 times too large."}, "notes": ["The gradients are for atoms at rest. Vzz is the tensor's principal value of largest size. A coupling is the size of eQVzz/h, for the isotope's tabulated quadrupole moment Q (Stone, IAEA, INDC(NDS)-0833, 2021). A site's number counts its element's sites in the structure's order.", "Spin–orbit coupling is left out, which can move the gradients at and beside In. In our tests it moved some heavy elements' by next to nothing, and Bi's in Bi₂Se₃ by over half.", "The gradients are those of the magnetic state, whose order, uneven filling of the orbitals or slight distortion can give a site a gradient or an asymmetry that the structure's symmetry forbids. Where it makes a site's atoms differ, the largest is given. An NQR line leaves out the hyperfine field of that order, which would split it.", "The remaining notes are on the crystal's structure and ground state.", "Without a U, the gap in r²SCAN+rVV10 of a compound with moments on an open d shell can be several times too narrow.", "r²SCAN+rVV10 can choose the wrong magnetic order, or give one to a crystal that really has none."], "caution": "Some of these results are doubtful; see the notes after them.", "values": {"sites": {"La": {"Vzz_1e21_V_per_m2": 5.33, "asymmetry": 0.81, "isotope": "139La", "quadrupole_coupling_size_MHz": 26.5, "highest_NQR_line_MHz": 5.29}, "Mn": {"Vzz_1e21_V_per_m2": 3.68, "asymmetry": 0.59, "isotope": "55Mn", "quadrupole_coupling_size_MHz": 29.4, "highest_NQR_line_MHz": 8.31}, "In": {"Vzz_1e21_V_per_m2": -3.56, "asymmetry": 0.11, "Vzz_axis": "towards a neighbouring Se", "isotope": "115In", "quadrupole_coupling_size_MHz": 66.4, "highest_NQR_line_MHz": 11.1}, "Se1": {"Vzz_1e21_V_per_m2": 4.62, "asymmetry": 0.3}, "Se2": {"Vzz_1e21_V_per_m2": 7.34, "asymmetry": 0.22}, "Se3": {"Vzz_1e21_V_per_m2": 5.88, "asymmetry": 0.91}}}, "structure": {"cell": {"a": 12.049, "b": 4.372, "c": 12.229}, "sites": [["La", "4c", 0.011, 0.25, 0.177], ["Mn", "4c", 0.2585, 0.25, 0.8082], ["In", "4c", 0.1669, 0.25, 0.5119], ["Se", "4c", 0.1077, 0.25, 0.9458], ["Se", "4c", 0.2721, 0.25, 0.2046], ["Se", "4c", 0.4618, 0.25, 0.848]], "relaxed_in": "r²SCAN+rVV10", "starting_structure": "a calculated one from the Open Quantum Materials Database"}, "ground_state": {"method": "r²SCAN+rVV10", "program": "dft", "energy_above_hull_meV_per_atom": 62, "magnetic_order": "antiferromagnetic"}, "notes_on_the_results": {"notes": ["Among the atoms of In, Vzz lies along 2 different directions.", "By Löwdin's projections, In's p orbital along the axis of Vzz holds 0.40 electrons, and the two across it 0.34 each on average. These counts move charge from anions to cations, so they compare only between sites with like neighbours, and to about 0.03 electron. In our tests an imbalance of under 0.2 electron followed the gradient poorly.", "Where the asymmetry is near 1, Vzz's sign and axis say little."]}, "run_times": {"this_property": ["r²SCAN+rVV10 single point with electric field gradients (48 atoms, 36 k-points, spin-polarised): 2.3 min on 16 vCPUs (AMD EPYC).", "r²SCAN+rVV10 single point (48 atoms, 36 k-points, spin-polarised): 5.0 min on 16 vCPUs (AMD EPYC).", "Together these used 2.0 vCPU-hours."]}}